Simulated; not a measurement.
{"formula": "Sr2DyNbO6", "space_group": "P2_1/c", "property": "vacancy", "of": {"defect": "O vacancy", "site": ["O", "4e", 0.1839, 0.0243, 0.2654], "charge": 0}, "method": {"name": "r²SCAN supercell, relaxed in a fixed cell", "program": "our DFT code", "known_error": "In 25 pure metals the vacancy's energy was 0.3 eV from the measured one on average and up to 1.1 eV off, and O's in twelve oxides 0.8 eV and up to 1.9; no alloy or metallic compound was checked, and of magnetic compounds only two oxides, whose O vacancies were 0.3 and 0.9 eV too high."}, "notes": ["It is in a supercell of 80 atoms that repeats every 11.6 Å.", "The 4f electrons of Dy are held in the core, so a vacancy's electrons or holes can't change their number here. If they do in the real crystal, the vacancy takes less energy.", "In the compound the chemical potential of O is at most its element's, and wherever it is lower, the vacancy costs less by as much.", "Only the neutral defect was calculated, though in a crystal with a gap a charged one may cost less.", "An element's sites are numbered in the order in which the structure lists them.", "The remaining notes are on the crystal's structure and ground state.", "Dy is calculated as trivalent, with its 4f electrons held in the core, so their moment and levels are left out. Its PAW file is pslibrary's, regenerated with an added f projector that was set by agreement with VASP.", "The gap in r²SCAN is usually too narrow, but the 4f levels that are left out, above all Pr's and Tb's, can really lie inside a wide gap, and make the real one narrower still."], "structure": {"cell": {"a": 5.805, "b": 5.886, "c": 10.067, "beta": 125.01}, "sites": [["Sr", "4e", 0.2582, 0.0375, 0.7496], ["Dy", "2a", 0, 0, 0], ["Nb", "2d", 0.5, 0, 0.5], ["O", "4e", 0.1839, 0.0243, 0.2654], ["O", "4e", 0.2673, 0.6966, 0.0415], ["O", "4e", 0.3511, 0.2251, 0.0451]], "relaxed_in": "r²SCAN", "starting_structure": "a calculated one from the Open Quantum Materials Database"}, "values": {"formation_energy_with_its_atom_put_in_its_element_eV": 6.87, "the_same_with_no_atom_moved_eV": 6.99, "element_as": "O₂ molecules", "change_of_net_moment_without_4f_moments_muB": 0.0}, "ground_state": {"method": "r²SCAN", "program": "our DFT code", "energy_above_hull_meV_per_atom": 0, "magnetic_order_without_4f_moments": "none"}, "notes_on_the_results": {"notes": ["Of the sites that DFT relaxed, the cheapest is O1.", "Relaxing moves the nearest atoms: 1 Nb by 0.03 Å outwards; 1 Dy by 0.02 Å outwards.", "The crystal's gap in r²SCAN is 3.83 eV, and the vacancy leaves 2.0 electrons in it, about 3.4 eV above the valence band.", "A learned potential (PET-OMat) gave DFT its first guesses, and found no other low minimum by pushing the atoms around this vacancy. Also relaxed: O3, 0.01 eV higher (its largest move is O's 0.16 Å and its highest filled level lies about 3.4 eV above the valence band); O2, 0.03 eV higher (its largest move is O's 0.16 Å and its highest filled level lies about 3.4 eV above the valence band)."]}, "run_times": {"this_property": ["The learned potential PET-OMat, relaxations of a supercell with a vacancy (79 atoms, 3 defect positions): 93 s on 16 vCPUs (AMD EPYC).", "Our DFT code, r²SCAN relaxation in a fixed cell, 4 runs (6 k-points): from 1.9 min (80 atoms, 5 steps) to 20 min (79 atoms, 12 steps) on 16 vCPUs, summing to 53 min.", "Our DFT code, r²SCAN single point, 12 runs (79 atoms): from 32 s (6 k-points) to 14 min (6 k-points, spin-polarised) on 16 vCPUs (Intel Xeon), summing to 39 min.", "Our DFT code, r²SCAN single point, 2 runs (20 atoms): 13 s (24 k-points) and 35 s (64 k-points) on 4 vCPUs (Intel Xeon).", "Together these used 25 vCPU-hours.", "Its runs, timed or not, include those on the perfect crystal, but not any shared ones behind its element's energy."]}}